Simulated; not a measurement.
{"formula": "HfB2", "space_group": "P6/mmm", "property": "the elastic constants, and the bulk, shear and Young's moduli", "method": {"name": "small strains, starting from the crystal as relaxed in BLYP", "program": "our DFT code", "run_in": "BLYP", "as_run": ["Our DFT code strained the relaxed crystal, in BLYP."], "in_general": "The cell is strained slightly along each independent direction, its atoms are relaxed, and the elastic constants are read from the stresses, in the ground state's own method and magnetic order. The moduli are Hill's means for a dense polycrystal at 0 K. They say how a perfect crystal gives at first, and nothing of when it yields or breaks. Our DFT code, VASP or ABINIT gives the forces and stresses, and our own scripts fit the constants to them. Outside our DFT code they also relax the atoms, and they correct VASP's stress for its cutoff."}, "notes": ["Our DFT code strained the relaxed crystal, in BLYP."], "values": {"bulk_modulus_in_GPa": 233, "shear_modulus_in_GPa": 214, "Young's_modulus_in_GPa": 491}, "structure": {"cell": {"a": 3.158, "c": 3.554}, "sites": [["Hf", "1a", 0, 0, 0], ["B", "2d", "1/3", "2/3", 0.5]], "relaxed_in": "BLYP", "starting_structure": "a measured one from the Crystallography Open Database"}, "notes_on_the_results": {"notes": ["Elastic constants in GPa (atoms relaxed under strains of about 2%, x along a and y in the plane of a and b): C₁₁ = 547, C₁₂ = 72.5, C₁₃ = 115, C₃₃ = 404, C₄₄ = 223.", "A polycrystal, by Hill's mean: bulk modulus 233 GPa, shear modulus 214 GPa, Young's modulus 491 GPa, Poisson's ratio 0.15."]}, "run_times": {"this_calculation": ["Our DFT code, BLYP relaxation in a fixed cell for the elastic constants, 2 runs (3 atoms, 11,109 k-points, 1 step): 4 s each on 4 vCPUs (AMD EPYC).", "Our DFT code, BLYP relaxation in a fixed cell for the elastic constants, 2 runs (3 atoms, 11,109 k-points, 3 steps): 14 to 39 s each on 16 vCPUs (AMD EPYC).", "Together these used 15 vCPU-minutes."]}}